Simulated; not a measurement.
{"formula": "TiWP2", "space_group": "P-3m1", "property": "Bader charges", "method": {"name": "r²SCAN, with Bader's analysis of the density", "program": "our DFT code", "known_error": "In our tests on over 100 crystals, our DFT code's and VASP's mean charges of an element differed by 0.01 e in the median, and by about 0.3 e at most, in perchlorates, where our DFT code's match a calculation with all the electrons."}, "notes": ["A Bader charge is not an oxidation state: in a salt it's usually smaller, and in an alloy it also counts how the atoms share the space.", "Our own script averages the atoms' charges, and gives any maximum of the density on a bond between two like atoms of a non-metal or metalloid to those atoms.", "Electrons between the atoms, as in an electride, count as an atom's unless the density has a maximum there.", "The values leave out spin–orbit coupling."], "structure": {"cell": {"a": 3.235, "c": 6.498}, "sites": [["Ti", "1a", 0, 0, 0], ["W", "1b", 0, 0, 0.5], ["P", "2d", "1/3", "2/3", 0.2513]], "relaxed_in": "r²SCAN", "starting_structure": "a calculated one from the Alexandria database"}, "values": {"mean_charges_e": {"Ti": 1.41, "W": 1.04, "P": -1.22}, "mean_basin_volumes_Å3": {"Ti": 9.7, "W": 13.9, "P": 17.7}}, "ground_state": {"method": "r²SCAN", "program": "our DFT code", "energy_above_hull_meV_per_atom": 69, "magnetic_order": "none"}, "notes_on_the_results": {"notes": ["The remaining notes are on the crystal's structure and ground state.", "The crystal lies 69 meV per atom above another structure of this formula, one from the Materials Project in space group Imm2."]}, "run_times": {"this_property": ["Our DFT code, r²SCAN single point with Bader charges (4 atoms, 4,320 k-points): 44 s on 4 vCPUs (Intel Xeon)."]}}